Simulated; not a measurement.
{"property": "capture of carriers at a defect's level", "host": "Hf₀.₅Zr₀.₅O₂ in hafnia's polar orthorhombic form, with Hf and Zr in alternate (001) planes", "formula": "HfZrO4", "space_group": "Pc", "defect": "La on a site of Hf next to Ti on a site of Hf", "symbol": "La_Hf–Ti_Hf", "level": "(-1/-2)", "series": ["Capture at the levels of La_Hf–Ti_Hf in Hf₀.₅Zr₀.₅O₂ in hafnia's polar orthorhombic form, with Hf and Zr in alternate (001) planes", "Capture at the (-1/-2) level of La_Hf in Hf₀.₅Zr₀.₅O₂ in hafnia's polar orthorhombic form, with Hf and Zr in alternate (001) planes, alone and with a neighbouring defect", "Capture at the (-1/-2) level of Ti_Hf in Hf₀.₅Zr₀.₅O₂ in hafnia's polar orthorhombic form, with Hf and Zr in alternate (001) planes, alone and with a neighbouring defect"], "method": "Every value is calculated by DFT, and not measured, in our plane-wave PAW DFT code. Each is under its method's name: the screened hybrid HSE06; DD-r²SCAN, which is r²SCAN with a share of 1/ε∞ = 0.205 of unscreened exact exchange; the middle-range hybrid HISS; or plain r²SCAN, whose gap is too narrow. The cell has 144 sites, on r²SCAN's lattice, with one mean-value k-point and smooth cutoffs centred on 510 eV (HSE06 and HISS) and 540 eV (DD-r²SCAN and r²SCAN). Each charge's start came from a search of many sites, shapes and spins in r²SCAN and HSE06, on an earlier build. HSE06 relaxed those starts. To find two states that a downhill path joins, one charge's structure is then given the other charge and relaxed. Each method relaxed both states at those spins, and followed each along the line through the minima, with closed shells kept unpolarised. Lower electronic states were searched for at both minima's structures, and not at the other points. The points take a looser SCF tolerance than the default, which moved a test's energy by under 0.2 meV. Where the carrier leaves its orbital on the defect, the difference of the two curves is extended as a straight line. Levels have Kumagai and Oba's correction (Phys. Rev. B 89, 195205), and count from that method's own band edges. The ions beyond the cell are added, as a second vibration that a point charge displaces, to the relaxation energies, Huang–Rhys factors, light, barriers and cross-sections. Cross-sections follow Alkauskas, Yan and Van de Walle (Phys. Rev. B 90, 075202), on each method's anharmonic curves. All take HSE06's electron–phonon coupling with the bands within 26 meV of the edge, uncorrected for the cell's charge, and a point charge's Sommerfeld factor at HSE06's harmonic mean mass. That analysis is by our own code. There is no spin–orbit coupling, dispersion term, vibrational entropy or narrowing of the gap by vibrations.", "lab_check": {"result": "This kind missed most of the marks that were set before it was compared with measurements. Only its levels passed. The figures are HSE06's, mostly for Si, Ge and GaN, and no gate oxide or silicon nitride was checked.", "levels": "Passed in HSE06 and DD-r²SCAN, and missed in the other two. 55 of 57 were found, and missed by 0.13 eV on average (10% of the gap), and by up to 0.67. DD-r²SCAN's missed by 0.13, HISS's by 0.18 and r²SCAN's by 0.28. Differences within a host missed by 0.14 eV, which is 90% of their mean size, though those over 0.2 eV had the right sign in 93% of pairs. The only three in oxides (Ga₂O₃ and ZnO) were all about 0.4 eV too shallow (34 to 71% of their depth). HSE06's gaps of GaN and AlN are 8% too narrow, and the other hybrids' 5 to 16% too wide. Oxides' gaps may be further off.", "relaxation_energies": "Missed. 20 were too large by 0.17 eV on average (53% of the measured mean), as an offset and not a factor, and the other hybrids' were larger still. In GaN about 0.07 eV of that comes from how the measured ones are defined. Changes within a host were good to 28%, and those over 0.1 eV had the right sign in 96% of pairs. Ten phonon energies were 37% too low, largely as they leave out the ions beyond the cell.", "light": "Missed. All 16 energies were too low, by 0.45 eV on average (17%; DD-r²SCAN's missed by 12% and HISS's by 11%) and by up to 1.3 in ZnO, though changes over 0.2 eV within a host all had the right sign. Ten widths in GaN were within 11% on average, but their order was unreliable.", "cross_sections": "Missed badly. 30 of 44 got a value. The 16 that release under three times their relaxation energy were off by a median factor of 10, and by up to 10⁵. The other 14 were off by a median factor of about 6,000, and by up to 10¹⁰ or more, nearly all too low, as were all 7 at attractive centres.", "barriers": "Missed. The cross-sections' own had a value for only 11, which missed by 0.02 eV on average, or as much as their size. Of the 16 classical barriers on the curves, 8 were under 0.1 eV, and the rest were 0.12 to 2.3 eV. So a high barrier or a small cross-section here doesn't show that the real capture is slow."}, "known_error": "A random sample, of 69 levels of 25 defects, was repeated in HSE06 in a cell about twice as large, at one k-point. In gaps over 2 eV the levels moved by 0.3% of the gap on average, the relaxation energies by 1.5% of their mean and the barriers by 5% of theirs. In narrower gaps those were 1.3%, 7% and 27%, the last mostly in a few cases. Cross-sections typically moved under twofold, but at worst by over 10⁵ (in Ge). By the later, fuller set of those repeats, about one in nine distances between the minima, and one in seven Huang–Rhys factors, moved by 10% or more. Searching 26 crossings in all coordinates changed their barriers by about 20% of their mean, and lowered 5 by over 0.1 eV. In a small cell, VASP's HSE06 repeated 172 sums of the two relaxation energies to 0.3% of their mean in the wider gaps, and to 0.5% in the narrower. In one more it ended in another electronic state, and was 55% higher. A barrier that rests on an extended curve is rough. Searching 61 defects again, with three times the random moves, found a lower state at 7 of their 183 stable charges (4%).", "definitions": "Q is the mass-weighted distance along the straight line from the higher charge's minimum (x = 0) to the lower's (x = 1). A charge's relaxation energy is its energy at the other's structure above its own minimum. Its phonon energy is from the cell's curvature along Q about that minimum, and its Huang–Rhys factor counts the phonons in its relaxation. A barrier on the curves is the least classical energy at which the two states meet, with the carrier at its band's edge. Tunnelling or a crossing off the line can make a real activation energy far lower, and a repulsive centre's field adds to it. Marcus's is (released − λ)²/4λ, for the mean relaxation energy λ, where the two are within twofold. A capture is inverted if it releases more than the final charge's relaxation energy. Light's energies are vertical ones, between the level and that band's edge. They're given where they lie in the gap and both charges keep the carrier on the defect, and don't show that it glows. A width is at half height, for a Gaussian. It takes one vibration along the line for all those in the cell, and so is narrower than they would give wherever soft and stiff ones both take part. A cross-section is for direct capture by many phonons alone, into one final structure, and is the coefficient over √(3kT/m), with the density-of-states mass. It leaves out capture through excited or hydrogen-like states, other vibrations, Auger capture and light, so a real one can be far larger. The carrier is taken to be in its band, though many oxides trap holes by themselves. A host's atom between the sites, with an empty site beside it, has sometimes just swung aside by about 1 Å, with its bonds whole. A small v is a vacancy.", "notes_with_values_in_HSE06_unless_they_name_another_method": ["In this host HSE06 traps a hole with no defect, about 0.35 eV from its band's edge. So a defect binds one only by as much as its level is deeper than that.", "Some of these results are doubtful; see the notes after them."], "band_gap_eV": {"HSE06": 5.62, "DD-r²SCAN": 6.33, "HISS": 6.49, "r²SCAN": 4.47}, "level_above_valence_band_eV": {"HSE06": 4.02, "DD-r²SCAN": 4.3, "HISS": 4.23, "r²SCAN": 3.57}, "distance_between_the_minima_u½Å": {"HSE06": 1.69, "DD-r²SCAN": 1.65, "HISS": 1.73, "r²SCAN": 1.47}, "longest_move_of_an_atom_Å": {"HSE06": 0.14, "DD-r²SCAN": 0.15, "HISS": 0.15, "r²SCAN": 0.13}, "part_of_each_relaxation_energy_from_ions_beyond_the_cell_eV": 0.29, "states": [{"charge": -1, "net_spin_μB": 0, "structure_in_HSE06": "One La lies on a 7-fold site of Hf, with 8 O at 2.21 to 2.94 Å. One Ti lies on a 7-fold site of Hf, with 7 O at 1.79 to 2.68 Å. Those two atoms are 3.79 Å apart.", "relaxation_energy_eV": {"HSE06": 1.1, "DD-r²SCAN": 1.12, "HISS": 1.21, "r²SCAN": 0.93}, "phonon_energy_meV": {"HSE06": 51, "DD-r²SCAN": 53, "HISS": 54, "r²SCAN": 52}, "Huang_Rhys_factor": {"HSE06": 19.0, "DD-r²SCAN": 19.0, "HISS": 21.0, "r²SCAN": 16.0}}, {"charge": -2, "net_spin_μB": 1, "structure_in_HSE06": "One La lies on a 7-fold site of Hf, with 8 O at 2.22 to 2.96 Å. One Ti lies on a 7-fold site of Hf, with 7 O at 1.93 to 2.60 Å. Those two atoms are 3.77 Å apart.", "relaxation_energy_eV": {"HSE06": 1.09, "DD-r²SCAN": 1.13, "HISS": 1.24, "r²SCAN": 0.86}, "phonon_energy_meV": {"HSE06": 48, "DD-r²SCAN": 50, "HISS": 50, "r²SCAN": 48}, "Huang_Rhys_factor": {"HSE06": 20.0, "DD-r²SCAN": 20.0, "HISS": 22.0, "r²SCAN": 15.0}}], "electron_capture": {"reaction": "La_Hf–Ti_Hf(-1) + e⁻ → La_Hf–Ti_Hf(-2)", "centre": "repulsive", "energy_released_eV": {"HSE06": 1.6, "DD-r²SCAN": 2.03, "HISS": 2.27, "r²SCAN": 0.9}, "barrier_rests_on_an_extended_curve_in": "r²SCAN", "barrier_on_the_curves_eV": {"HSE06": 0.06, "r²SCAN": 0.0}, "Marcus's_barrier_eV": {"HSE06": 0.06, "DD-r²SCAN": 0.18, "HISS": 0.22, "r²SCAN": 0.0}, "emitted_light_eV": {"HSE06": 0.51, "DD-r²SCAN": 0.9, "HISS": 1.02}, "its_width_at_0_K_eV": {"DD-r²SCAN": 0.61, "HISS": 0.64}, "absorbed_light_that_frees_the_carrier_eV": {"HSE06": 2.7, "DD-r²SCAN": 3.15, "HISS": 3.48, "r²SCAN": 1.83}, "doubts_on_the_cross_section": "With the coupling at La_Hf–Ti_Hf(-1) instead, HSE06 gives 2.6e-18 cm².", "direct_multiphonon_cross_section_at_300_K_cm²": {"HSE06": 3.4e-16, "DD-r²SCAN": 2.2e-17, "HISS": 1.3e-17, "r²SCAN": 1.1e-15}, "its_range_among_the_hybrids_in_decades": 1.4, "in_HSE06": {"coupling_eV_per_u½Å": 0.11, "coupling_taken_at": "La_Hf–Ti_Hf(-2)", "Sommerfeld_factor_at_300_K": 0.015, "coefficient_at_300_K_cm³_per_s": 2.9e-09, "cross_section_cm²": {"150 K": 8.2e-17, "450 K": 7e-16}, "its_activation_energy_near_300_K_eV": 0.05}}, "hole_capture": {"reaction": "La_Hf–Ti_Hf(-2) + h⁺ → La_Hf–Ti_Hf(-1)", "centre": "attractive", "energy_released_eV": {"HSE06": 4.02, "DD-r²SCAN": 4.3, "HISS": 4.23, "r²SCAN": 3.57}, "barrier_on_the_curves_eV": {"DD-r²SCAN": "over 2.5"}, "Marcus's_barrier_eV": {"HSE06": 1.95, "DD-r²SCAN": 2.24, "HISS": 1.83, "r²SCAN": 2.0}, "emitted_light_eV": {"HSE06": 2.92, "DD-r²SCAN": 3.18, "HISS": 3.02, "r²SCAN": 2.64}, "its_width_at_0_K_eV": {"HSE06": 0.58, "DD-r²SCAN": 0.59, "HISS": 0.61, "r²SCAN": 0.55}, "absorbed_light_that_frees_the_carrier_eV": {"HSE06": 5.11, "DD-r²SCAN": 5.43, "HISS": 5.47, "r²SCAN": 4.43}, "doubts_on_the_cross_section": "In HSE06 the capture releases over three times its relaxation energy, where one vibration gives far too little, and other routes usually take over. An attractive centre often captures much faster through its hydrogen-like states.", "direct_multiphonon_cross_section_at_300_K_cm²": {"HSE06": "under 1e-24", "DD-r²SCAN": "under 1e-24", "HISS": "under 1e-24", "r²SCAN": "under 1e-24"}, "in_HSE06": {"coupling_eV_per_u½Å": 0.013, "coupling_taken_at": "La_Hf–Ti_Hf(-1)", "Sommerfeld_factor_at_300_K": 18.0}}, "agreement_between_methods": {"the_level_lies": {"in the gap's upper half": "HSE06, DD-r²SCAN, HISS and r²SCAN"}, "the_lower_barrier_on_the_curves_is": {"the electron's": "HSE06, DD-r²SCAN, HISS and r²SCAN"}, "the_electron's_capture_is": {"inverted": "HSE06, DD-r²SCAN, HISS and r²SCAN"}, "the_hole's_capture_is": {"inverted": "HSE06, DD-r²SCAN, HISS and r²SCAN"}, "range_of_λ_among_the_hybrids_as_percent_of_its_mean": 12}, "atoms_in_HSE06": {"orbital_that_takes_the_carrier": "By Löwdin's projections at x = 0.5 and one k-point, which can make like atoms differ, it has 84% on Ti1 (mostly d), and 1% on the half of the atoms that is furthest from the defect.", "bonds_and_near_distances_that_change_most_Å_from_-1_to_-2": ["Zr1–O1 2.236 → 2.060", "O1–Ti1 1.786 → 1.931", "O4–Ti1 2.051 → 2.171", "O2–Ti1 1.932 → 2.051", "O5–Zr2 2.364 → 2.252", "Hf1–O4 2.303 → 2.208"], "columns": "atom | place at x = 0, in Å from the defect's middle | move to x = 1, in Å | moments at x = 0 and 1, in μB | Bader charges likewise", "nearest_atoms": ["La1 | -1.43 -1.24 -0.01 | 0.01 0.00 0.00 | 0.00 0.00 | 2.19 2.18", "Ti1 | 1.43 1.24 0.01 | -0.02 0.02 -0.01 | 0.00 0.87 | 2.41 2.09", "O1 | 0.56 -0.07 -0.84 | -0.06 -0.10 -0.08 | 0.00 0.01 | -1.25 -1.35", "O2 | 1.83 0.32 1.66 | 0.00 0.00 0.11 | 0.00 0.01 | -1.32 -1.36", "O3 | 3.09 0.37 -0.72 | 0.02 -0.03 -0.06 | 0.00 0.01 | -1.33 -1.36", "O4 | 2.26 2.61 -1.27 | 0.10 0.08 -0.06 | 0.00 0.01 | -1.36 -1.39", "O5 | -0.03 2.28 1.10 | -0.10 0.02 0.07 | 0.00 0.01 | -1.37 -1.38", "O6 | 2.57 2.68 1.22 | -0.03 0.00 -0.01 | 0.00 0.00 | -1.37 -1.38", "O7 | -2.36 0.54 -0.95 | -0.01 0.00 0.00 | 0.00 0.00 | -1.36 -1.36", "O8 | -2.83 -2.50 1.32 | 0.00 0.00 0.00 | 0.00 0.00 | -1.37 -1.37", "O9 | -0.74 -0.33 2.07 | -0.02 -0.01 0.02 | 0.00 0.00 | -1.34 -1.35", "O10 | -0.18 -2.77 -1.38 | -0.01 -0.04 0.00 | 0.00 0.00 | -1.39 -1.39", "O11 | -3.06 -2.48 -1.38 | 0.00 0.00 0.00 | 0.00 0.00 | -1.38 -1.38", "O12 | -0.02 -2.77 1.31 | 0.00 -0.01 0.00 | 0.00 0.00 | -1.37 -1.38", "Hf1 | 3.91 3.67 -0.06 | -0.01 -0.02 -0.02 | 0.00 0.00 | 2.77 2.77", "Zr1 | 0.98 -1.35 -2.63 | -0.02 0.04 0.05 | 0.00 0.01 | 2.74 2.73", "Zr2 | -1.69 1.35 2.51 | 0.00 0.01 0.00 | 0.00 0.00 | 2.72 2.71"]}, "curves_in_HSE06": {"columns": "x | Q in u½Å | the cell's energy in eV above its own minimum, of La_Hf–Ti_Hf(-1) | of La_Hf–Ti_Hf(-2). Brackets mark a point that the curve leaves out, as one charge's electrons are changing their state there or before it, and a dash one that wasn't obtained.", "points": ["-1.55 | -2.62 | 2.626 | –", "-1.17 | -1.98 | 1.422 | –", "-0.79 | -1.35 | 0.620 | (2.335)", "-0.41 | -0.69 | 0.153 | 1.603", "0.00 | 0.00 | 0.000 | 0.808", "0.25 | 0.42 | 0.055 | 0.451", "0.50 | 0.85 | 0.212 | 0.199", "0.75 | 1.27 | 0.465 | 0.050", "1.00 | 1.69 | 0.809 | 0.000", "1.42 | 2.40 | 1.581 | 0.139", "1.87 | 3.17 | 2.676 | 0.604", "2.78 | 4.71 | 5.795 | 2.617"]}, "host_crystal": {"primitive_cell_Å": ["0.0000 5.0511 0.0000", "-0.0077 0.0000 5.0781", "5.2654 0.0000 -0.0080"], "supercell_matrix": [[-2, 1, -1], [1, -2, -1], [-1, -2, 1]], "nearest_image_Å": 12.5, "means_over_directions_in_r²SCAN": {"optical_permittivity": 4.88, "static_permittivity": 23.6, "mean_longitudinal_optical_phonon_meV": 83}, "masses_of_one_band_and_valley_in_HSE06": {"electron": {"density_of_states": 1.8, "harmonic_mean": 1.8}, "hole": {"density_of_states": 2.5, "harmonic_mean": 1.7}}}, "notes_on_the_results": {"notes_with_values_in_HSE06_unless_they_name_another_method": ["In the search for starts this pair at -2 lay above its separated parts at every Fermi level, so there it isn't bound, and would last only while they can't move."]}, "run_times": ["HSE06 relaxation and search for lower electronic states in our DFT code, 3 runs (144 atoms): 35 to 70 s each on one H100.", "HSE06 in our DFT code: both charges' relaxations, the points of both curves, and the searches for lower electronic states (144 atoms): 261 s on one H100.", "HSE06 relaxation of the perfect supercell, and band edges in the primitive cell, in our DFT code (144 atoms): 24 s on one H200.", "HSE06 electron–phonon couplings with the band edges in our DFT code (144 atoms): 176 s on one H100.", "DD-r²SCAN in our DFT code: both charges' relaxations, the points of both curves, and the searches for lower electronic states (144 atoms): 382 s on one H100.", "DD-r²SCAN relaxation of the perfect supercell, and band edges in the primitive cell, in our DFT code (144 atoms): 24 s on one H200.", "HISS in our DFT code: both charges' relaxations, the points of both curves, and the searches for lower electronic states (144 atoms): 410 s on one H100.", "HISS relaxation of the perfect supercell, and band edges in the primitive cell, in our DFT code (144 atoms): 34 s on one H200.", "r²SCAN in our DFT code: both charges' relaxations, the points of both curves, and the searches for lower electronic states (144 atoms): 1,072 s on 32 vCPUs (AMD EPYC 9755).", "r²SCAN relaxation of the perfect supercell, and band edges in the primitive cell, in our DFT code (144 atoms): 17 s on 32 vCPUs (AMD EPYC)."]}